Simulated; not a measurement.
{"series": "Capture at the (+2/+1) level of Ni on a group-IV site, in several hosts", "what_changes": "the host", "about": "These values are gathered from the members' own records, and the series may have further members that aren't given here. A pair of members is compared in the methods that have both. The methods disagree on it if two put it in opposite orders, each by more than any stated margin, and it's otherwise too close to tell if one is within that margin. Signs are counted likewise. A percentage is null where the mean size is within the margin. Agreement between methods doesn't show that they're right.", "quantities": [{"quantity": "the level above the valence band, in eV", "methods_and_checks": ["DFT, in supercells of 120 to 224 sites, with the screened hybrid HSE06, r²SCAN with 1/ε∞ of exact exchange (DD-r²SCAN), the middle-range hybrid HISS and plain r²SCAN. Each has its own band edges and its own curves, along the line between the two charges' minima. A small v is a vacancy. HSE06's levels passed their lab check, missing 55 measured ones, mostly in Si, Ge and GaN, by 0.13 eV on average (10% of the gap), while HISS's and r²SCAN's failed it. HSE06's differences within a host missed by 0.14 eV, nearly their own mean size, its only three in oxides were about 0.4 eV too shallow, and no gate oxide or silicon nitride was checked."], "members": [{"member": "Ni_Si in 3C-SiC", "HSE06": 0.08, "DD-r²SCAN": 0.2, "HISS": 0.1, "r²SCAN": 0.01}, {"member": "Ni_C in diamond", "HSE06": 0.24, "DD-r²SCAN": 0.35, "HISS": 0.32, "r²SCAN": 0.04}], "agreement": {"margin": 0.03, "all methods": {"on_each_member's_sign": {"agree": 1, "disagree": 0, "too_close_to_tell": 1}, "on_each_pair's_order": {"agree": 0, "disagree": 0, "too_close_to_tell": 1}}, "DD-r²SCAN against HSE06": {"on_each_member's_sign": {"agree": 2, "disagree": 0}, "on_each_pair's_order": {"agree": 1, "disagree": 0}, "mean_difference": 0.115, "mean_absolute_difference_as_percent_of_the_mean_size": 71.9, "mean_absolute_difference_in_changes_between_members_as_percent_of_their_mean_size": 6.3}, "HISS against HSE06": {"on_each_member's_sign": {"agree": 2, "disagree": 0}, "on_each_pair's_order": {"agree": 1, "disagree": 0}, "mean_difference": 0.05, "mean_absolute_difference_as_percent_of_the_mean_size": 31.3, "mean_absolute_difference_in_changes_between_members_as_percent_of_their_mean_size": 37.5}, "r²SCAN against HSE06": {"on_each_member's_sign": {"agree": 1, "disagree": 0, "too_close_to_tell": 1}, "on_each_pair's_order": {"agree": 0, "disagree": 0, "too_close_to_tell": 1}, "mean_difference": -0.135, "mean_absolute_difference_as_percent_of_the_mean_size": 84.4, "mean_absolute_difference_in_changes_between_members_as_percent_of_their_mean_size": 81.2}}}, {"quantity": "the mean of the two charges' relaxation energies, in eV", "methods_and_checks": ["DFT, in supercells of 120 to 224 sites, with the screened hybrid HSE06, r²SCAN with 1/ε∞ of exact exchange (DD-r²SCAN), the middle-range hybrid HISS and plain r²SCAN. Each has its own band edges and its own curves, along the line between the two charges' minima. A small v is a vacancy. These missed their lab check: 20 in HSE06, mostly in GaN, were too large by 0.17 eV on average (53% of their mean), as an offset and not a factor, though changes within a host were good to 28%."], "members": [{"member": "Ni_Si in 3C-SiC", "HSE06": 0.25, "DD-r²SCAN": 0.25, "HISS": 0.3, "r²SCAN": 0.2}, {"member": "Ni_C in diamond", "HSE06": 0.24, "DD-r²SCAN": 0.24, "HISS": 0.27, "r²SCAN": 0.2}], "agreement": {"margin": 0.03, "all methods": {"on_each_member's_sign": {"agree": 2, "disagree": 0}, "on_each_pair's_order": {"agree": 0, "disagree": 0, "too_close_to_tell": 1}}, "DD-r²SCAN against HSE06": {"on_each_member's_sign": {"agree": 2, "disagree": 0}, "on_each_pair's_order": {"agree": 0, "disagree": 0, "too_close_to_tell": 1}, "mean_difference": 0.0, "mean_absolute_difference_as_percent_of_the_mean_size": 0.0, "mean_absolute_difference_in_changes_between_members_as_percent_of_their_mean_size": null}, "HISS against HSE06": {"on_each_member's_sign": {"agree": 2, "disagree": 0}, "on_each_pair's_order": {"agree": 0, "disagree": 0, "too_close_to_tell": 1}, "mean_difference": 0.04, "mean_absolute_difference_as_percent_of_the_mean_size": 16.3, "mean_absolute_difference_in_changes_between_members_as_percent_of_their_mean_size": null}, "r²SCAN against HSE06": {"on_each_member's_sign": {"agree": 2, "disagree": 0}, "on_each_pair's_order": {"agree": 0, "disagree": 0, "too_close_to_tell": 1}, "mean_difference": -0.045, "mean_absolute_difference_as_percent_of_the_mean_size": 18.4, "mean_absolute_difference_in_changes_between_members_as_percent_of_their_mean_size": null}}}, {"quantity": "the classical barrier to capturing a hole, in eV, where the level is in the gap and the curves give one under 2.5", "methods_and_checks": ["DFT, in supercells of 120 to 224 sites, with the screened hybrid HSE06, r²SCAN with 1/ε∞ of exact exchange (DD-r²SCAN), the middle-range hybrid HISS and plain r²SCAN. Each has its own band edges and its own curves, along the line between the two charges' minima. A small v is a vacancy. These missed their lab check: half of 16 in HSE06 were 0.12 to 2.3 eV where the measured activation energy is under 0.09, so a high one doesn't show that the real capture is slow."], "members": [{"member": "Ni_Si in 3C-SiC", "HSE06": 0.03, "DD-r²SCAN": 0.0, "HISS": 0.03, "r²SCAN": 0.05}, {"member": "Ni_C in diamond", "HSE06": 0.0, "DD-r²SCAN": 0.01, "HISS": 0.0, "r²SCAN": 0.03}], "agreement": {"margin": 0.03, "all methods": {"on_each_member's_sign": {"agree": 0, "disagree": 0, "too_close_to_tell": 2}, "on_each_pair's_order": {"agree": 0, "disagree": 0, "too_close_to_tell": 1}}, "DD-r²SCAN against HSE06": {"on_each_member's_sign": {"agree": 0, "disagree": 0, "too_close_to_tell": 2}, "on_each_pair's_order": {"agree": 0, "disagree": 0, "too_close_to_tell": 1}, "mean_difference": -0.01, "mean_absolute_difference_as_percent_of_the_mean_size": null, "mean_absolute_difference_in_changes_between_members_as_percent_of_their_mean_size": null}, "HISS against HSE06": {"on_each_member's_sign": {"agree": 0, "disagree": 0, "too_close_to_tell": 2}, "on_each_pair's_order": {"agree": 0, "disagree": 0, "too_close_to_tell": 1}, "mean_difference": 0.0, "mean_absolute_difference_as_percent_of_the_mean_size": null, "mean_absolute_difference_in_changes_between_members_as_percent_of_their_mean_size": null}, "r²SCAN against HSE06": {"on_each_member's_sign": {"agree": 0, "disagree": 0, "too_close_to_tell": 2}, "on_each_pair's_order": {"agree": 0, "disagree": 0, "too_close_to_tell": 1}, "mean_difference": 0.025, "mean_absolute_difference_as_percent_of_the_mean_size": null, "mean_absolute_difference_in_changes_between_members_as_percent_of_their_mean_size": null}}}]}